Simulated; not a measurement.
{"formula": "Ba4Bi2O", "space_group": "I4mm", "property": "band gap", "method": {"name": "HSE06, without phonons or spin–orbit coupling, but for the values that name the coupling", "program": "dft", "known_error": "In our tests on 56 compounds of Tl, Pb or Bi, HSE06 without spin–orbit coupling missed the measured gap by 0.5 eV on average, and was usually too wide."}, "notes": ["The change that spin–orbit coupling makes to the gap is from HSE06 made self-consistent with it.", "The gap with the coupling is the one to compare with measurement.", "In our tests on 16 gaps under 4 eV, HSE06 with the coupling was 0.2 eV narrower than measured on average, and it can be 1 eV narrower in an ionic crystal.", "Coordinates of k are in the reciprocal axes of the conventional cell.", "The remaining notes are on the crystal's structure and ground state.", "The ground state's two gaps alone don't show whether spin–orbit coupling has inverted the bands."], "caution": "Some of these results are doubtful; see the notes after them.", "values": {"band_gap_eV": 1.07, "gap_type": "direct", "valence_top_at": "zone-boundary point k = (0, 0, 1)", "conduction_bottom_at": "zone-boundary point k = (0, 0, 1)", "least_direct_gap_eV": 1.07, "band_gap_with_spin_orbit_eV": 0.49, "least_direct_gap_with_spin_orbit_eV": 0.49}, "structure": {"cell": {"a": 5.26, "c": 18.766}, "sites": [["Ba", "2a", 0, 0, 0], ["Ba", "2a", 0, 0, 0.3436], ["Ba", "4b", 0, 0.5, 0.1632], ["Bi", "2a", 0, 0, 0.5276], ["Bi", "2a", 0, 0, 0.8024], ["O", "2a", 0, 0, 0.144]], "relaxed_in": "r²SCAN+rVV10", "starting_structure": "a calculated one from the Materials Project"}, "ground_state": {"method": "r²SCAN+rVV10", "program": "dft", "energy_above_hull_meV_per_atom": 0, "band_gap_eV": 0.86, "band_gap_with_spin_orbit_eV": 0.34, "magnetic_order": "none"}, "notes_on_the_results": {"notes": ["In so narrow a gap the coupling may have inverted the bands, which this calculation doesn't check."]}, "run_times": {"this_property": ["HSE06 single point with band energies (7 atoms, 75 k-points, bands at 1 k-point): 44 s on 16 vCPUs (AMD EPYC).", "HSE06 single point (7 atoms, 32 k-points): 20 s on 16 vCPUs (AMD EPYC).", "HSE06+SOC single point with band energies (7 atoms, 75 k-points, bands at 1 k-point): 12 min on 16 vCPUs (AMD EPYC).", "Together these used 3.6 vCPU-hours."]}}